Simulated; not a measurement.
{"property": "binding energies and charge levels of a defect pair", "host": "zinc-blende GaAs", "formula": "GaAs", "space_group": "F-43m", "defect": "B on a site of Ga next to S on a site of As", "symbol": "B_Ga–S_As", "method": "The defects' values and the gaps are calculated by DFT, and not measured. The main ones are the hybrid HSE06's, with r²SCAN's beside them where those were obtained. The program is the DFT code, a plane-wave PAW code, at 420 eV, with one mean-value k-point in each supercell. In every functional the cell is held at r²SCAN's lattice, and the host's sites and the distances between them are r²SCAN's. At each charge r²SCAN relaxed many starts in the small cell (sites, bonds made or broken, spins and random moves), and the best of those in the main cell. HSE06 then relaxed the best few at the charges that might be stable, with further starts where a carrier might settle on one atom. In the main cell the lowest states' energies add r²SCAN's change from that k-point to a 2×2×2 mesh. Charged cells have Kumagai and Oba's correction (Phys. Rev. B 89, 195205), by our own code, with the static permittivity. Band edges are the perfect crystal's in the same functional, a hybrid's from a coarse mesh plus r²SCAN's change to a fine one, and they aren't shifted to the measured gap. As a check of the size, r²SCAN's lowest structures were relaxed again in the large cell. There is no spin–orbit coupling, dispersion term or vibrational energy. Each run's spin is collinear and fixed. Open shells with no net spin were tried only on dangling bonds in a covalent crystal, or where some moments had turned over by themselves. Holes on separate anions were mostly tried only with parallel spins, so their net spin is undecided.", "known_error": "Against 60 measured levels of pairs, most of them in Si and none a deep one in an oxide, this method's HSE06 missed by 0.09 eV on average and by at most 0.42, so close levels or spins may be in the wrong order, and 14 of the 60 came out metastable or at or beyond a band's edge. Against 18 measured binding energies HSE06 missed by 0.21 eV on average and by at most 0.74, nearly always binding too strongly. Other functionals' values weren't checked against measurements. Levels in wide-gap oxides and nitrides are probably less sure, since they move with the share of exact exchange. The large cell moved about 95% of r²SCAN's levels and bindings by 0.09 eV or less, though it tends to move a layered host's further. Searching 61 defects again, with three times the random moves, found a lower state in HSE06 for 5 of them, by 0.2 to 0.5 eV, and at 7 of 183 stable charges.", "definitions": "The two parts are nearest neighbours of their kinds of site, and an interstitial lies beside its partner or on an atom beside it. A binding energy is the separate parts' energy less the pair's, so it's positive where they attract. At a fixed charge the parts share it in the cheapest way that their counted states allow, which may leave a hole (h⁺) or an electron (e⁻) to the crystal. At a given Fermi level each has its own stable charge, and electrons come and go at that level. A neutral defect is the lowest of its neutral state and its charged ones with their carriers given to the crystal, at the band's edge or self-trapped. Each charge has the lowest sites, shape and spin that were found for it, so a level may join states on unlike sites. Levels are thermodynamic. Stable charges, structures and unlabelled values are HSE06's. A level at or just beyond an edge is of a localised state, and may lie inside the real gap, above all where HSE06's is too narrow. Another functional's values are for the same charges, from its own valence band, and may lie outside its own gap. They're left out where no such state was obtained in it, or its lowest isn't counted. A state isn't counted if a carrier has over 30% of its weight spread on the far half of the atoms, so shallow, hydrogen-like levels are missing, and such a donor or acceptor shows as charged across the gap. Nor is one in which the host breaks down at an extreme charge, by joining its anions with more holes than the parts bring or by further atoms leaving their sites, though most that have a milder charge's shape do count, as do most pairs with v_O at +2. Such states weren't searched in full. A state's energy is its cell's less the perfect cell's, with its electrons exchanged at the valence band's top and no reservoir for its atoms. Its nearest atoms are in Å from its middle. An atom's moment is the spin in its share of the cell, which can be a neighbour's dangling bond's. A small v is a vacancy.", "notes_with_values_in_HSE06_unless_they_name_another_method": [], "band_gap_eV": {"HSE06": 1.35, "r2SCAN": 0.96}, "binding_energies": {"at_fixed_charge": [{"reaction": "B_Ga(0) + S_As(+1) → B_Ga–S_As(+1)", "binding_eV": {"HSE06": -0.38, "r2SCAN": -0.33, "r2SCAN_in_the_large_cell": -0.34}}, {"reaction": "B_Ga(0) + S_As(+1) + e⁻ → B_Ga–S_As(0)", "binding_eV": {"HSE06": -0.22}}], "by_fermi_level_in_HSE06": [{"fermi_level": "the valence band's top", "reaction": "B_Ga(0) + S_As(+1) → B_Ga–S_As(+1)", "binding_eV": {"HSE06": -0.38}}, {"fermi_level": "mid-gap", "reaction": "B_Ga(0) + S_As(+1) → B_Ga–S_As(+1)", "binding_eV": {"HSE06": -0.38}}, {"fermi_level": "the conduction band's bottom", "reaction": "B_Ga(0) + S_As(+1) + e⁻ → B_Ga–S_As(0)", "binding_eV": {"HSE06": -0.22}}], "between_neutral_defects_in_HSE06": {"binding_eV": {"HSE06": -0.22}, "with_their_carriers_in_the_crystal": ["S_As(+1)"]}, "further_apart_in_r2SCAN": {"charge": 1, "about": "Some pairings beyond nearest neighbours, on the nearest pair's kinds of site, each relaxed once at its spin, with no search. A negative energy means that it's bound more strongly.", "pairings": [{"sites_apart_Å": 4.7, "energy_above_the_nearest_pair_eV": {"r2SCAN": -0.36}}]}}, "stable_charges_in_HSE06": [1, 0], "charge_transition_levels": [{"transition": "(+1/0)", "above_valence_band_eV": {"HSE06": 1.19, "r2SCAN": 0.88, "r2SCAN_in_the_large_cell": 0.88}, "below_conduction_band_in_HSE06_eV": 0.16}], "parts_alone": {"B_Ga": {"stable_charges_in_HSE06": [0], "charge_transition_levels": []}, "S_As": {"stable_charges_in_HSE06": [1], "charge_transition_levels": []}}, "states": [{"method": "HSE06, with r²SCAN's change to the finer mesh in its energy", "charge": 1, "stable_for_fermi_levels_eV": [0.0, 1.19], "net_spin_μB": 0, "structure": "One B lies on a 4-fold site of Ga, with 1 S at 2.08 Å and 3 As at 2.16 Å. One S lies 0.34 Å from a 4-fold site of As, with 1 B at 2.08 Å and 3 Ga at 2.57 Å. Those two atoms are 2.08 Å apart.", "energy_eV": {"HSE06": 7583.304}, "of_which_Kumagai_Oba_correction_eV": 0.038, "nearest_atoms": ["B 0.60 -0.60 0.60", "S -0.60 0.60 -0.60", "As 1.85 -1.85 -0.64", "As 1.85 0.64 1.85", "As -0.64 -1.85 1.85", "Ga 0.66 2.18 -2.18", "Ga -2.18 2.18 0.67", "Ga -2.18 -0.67 -2.18"], "next_state_found": {"method": "HSE06, with r²SCAN's change to the finer mesh in its energy", "higher_by_eV": {"HSE06": 0.04}, "net_spin_μB": 0, "structure": "One S lies on a 4-fold site of As, with 3 Ga at 2.39 Å. One B lies 0.57 Å from a 4-fold site of Ga, with 3 As at 2.06 Å. Those two atoms are 3.09 Å apart."}}, {"method": "HSE06, with r²SCAN's change to the finer mesh in its energy", "charge": 0, "stable_for_fermi_levels_eV": [1.19, 1.35], "net_spin_μB": 1, "structure": "One B lies 0.67 Å from a 4-fold site of Ga, with 3 As at 2.05 Å. One S lies on a 4-fold site of As, with 3 Ga at 2.36 to 2.37 Å. Those two atoms are 3.29 Å apart. Its largest moments, in μB, are 0.57 on B.", "energy_eV": {"HSE06": 7584.496}, "of_which_Kumagai_Oba_correction_eV": 0, "nearest_atoms": ["B 0.95 -0.95 0.95", "S -0.95 0.95 -0.95", "As 1.88 0.62 1.88", "As 1.88 -1.88 -0.62", "As -0.62 -1.88 1.88", "Ga -2.29 -0.47 -2.29", "Ga -2.29 2.29 0.47", "Ga 0.47 2.29 -2.29"], "next_state_found": {"method": "HSE06", "higher_by_eV": {"HSE06": 0.36}, "net_spin_μB": 1, "structure": "One B lies on a 4-fold site of Ga, with 1 S at 2.09 Å and 3 As at 2.14 to 2.16 Å. One S lies 0.40 Å from a 4-fold site of As, with 1 B at 2.09 Å and 3 Ga at 2.53 to 2.56 Å. Those two atoms are 2.09 Å apart. No atom near it has a moment of 0.1 μB."}}, {"method": "HSE06, with r²SCAN's change to the finer mesh in its energy", "charge": -1, "stable_for_fermi_levels_eV": null, "net_spin_μB": 0, "structure": "One B lies on a 4-fold site of Ga, with 1 S at 1.90 Å and 3 As at 2.12 to 2.24 Å. One S lies 0.78 Å from a 4-fold site of As, with 1 B at 1.90 Å and 3 Ga at 2.43 to 2.71 Å. Those two atoms are 1.90 Å apart. Of the host's other atoms, these have drawn together: Ga–Ga from 4.01 to 2.66 Å.", "energy_eV": {"HSE06": 7586.334}, "of_which_Kumagai_Oba_correction_eV": 0.13}], "search": {"charges_tried": [-1, 0, 1, 2, 3], "r2SCAN_relaxations_in_the_small_cell": 199, "r2SCAN_relaxations_in_the_main_cell": 20, "HSE06_relaxations": 8}, "host_crystal": {"lattice": "relaxed in r²SCAN", "primitive_cell_Å": ["2.8335 -2.8335 0.0000", "-2.8335 0.0000 -2.8333", "2.8335 2.8335 0.0000"], "atoms_Å": ["Ga 0.0000 0.0000 0.0000", "As 1.4167 -1.4167 -1.4167"], "static_permittivity_in_r2SCAN_xx_yy_zz": [13.6, 13.6, 13.6], "supercells": {"small": {"atoms": 64, "nearest_image_Å": 11.3}, "main": {"atoms": 216, "nearest_image_Å": 17.0, "matrix": [[3, 6, 3], [3, 0, 3], [3, 0, -3]], "k_point": [0.23, -0.23, -0.25]}, "large": {"atoms": 440, "nearest_image_Å": 23.7}}}, "run_times": ["search of many r²SCAN relaxations, four at a time, in the small cell, 8 runs (64 atoms): 667 to 2,656 s each on 16 vCPUs (AMD EPYC).", "r²SCAN relaxation, in the main cell: 72 s on 32 vCPUs (AMD EPYC).", "r²SCAN relaxation, in the main cell, 21 runs: 6 to 20 s each on one H100.", "HSE06 band edges, in the primitive cell (2 atoms): 15 s on 32 vCPUs (AMD EPYC).", "r²SCAN band edges, in the primitive cell, 2 runs (2 atoms): 6 to 25 s each on 32 vCPUs (AMD EPYC).", "HSE06 relaxation, in the main cell, 9 runs: 16 to 56 s each on one H100.", "r²SCAN single point, in the main cell on 2×2×2 k-points: 273 s on 32 vCPUs (AMD EPYC).", "r²SCAN single point, in the main cell on 2×2×2 k-points, 13 runs: 11 to 21 s each on one H100.", "r²SCAN single point, in the main cell, 6 runs: 5 to 8 s each on one H100.", "r²SCAN relaxation, in the large cell, 3 runs: 14 to 43 s each on one H100."]}